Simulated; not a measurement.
{"formula": "NiPd2Au", "space_group": "P4/mmm", "property": "relaxed structure and formation energy", "method": {"name": "r²SCAN", "program": "dft", "known_error": "On magnetic metals in our tests, it missed measured formation enthalpies by 0.08 eV per atom and volumes by 2% on average. Its competing phases and elements may have used any of our builds. Put on one zero, their energies agreed within 0.13 meV per atom in nine of ten, but about one magnetic run in fifty ended in another state."}, "notes": ["A learned potential took the relaxation's first steps, and DFT finished it. No distortion of lower symmetry was looked for, except any that an order of spins or orbitals brings, so the crystal may be unstable against one.", "The values with spin–orbit coupling rest on a further run, with no atom moved and the spins started along c. All the others leave it out.", "The hull is built from a list of measured and predicted phases of these elements, in the same method. Most of those were relaxed by a learned potential and then loosely by DFT, which in a few left the potential's cell as it was.", "In our tests the cohesive energies of 22 transition metals missed by 0.4 eV per atom on average, and a compound carries its elements' errors in proportion.", "The states at the Fermi level are averaged over about 0.1 eV.", "The formation energy is relative to ferromagnetic fcc Ni, fcc Pd (ferromagnetic in r²SCAN, unlike the real metal; the moments lower that metal by about 10 meV per Pd atom) and fcc Au.", "r²SCAN can give a metal moments that are too large, or that the real one lacks, and can choose the wrong order."], "caution": "Some of these results are doubtful; see the notes after them.", "values": {"formation_energy_eV_per_atom": 0.013, "energy_above_hull_meV_per_atom": 76, "cohesive_energy_eV_per_atom": 4.06, "band_gap_eV": 0.0, "states_at_fermi_level_per_eV_per_atom": 0.74, "unenhanced_sommerfeld_coefficient_mJ_per_K2_per_mol_of_atoms": 1.74, "density_g_per_cm3": 13.24, "volume_Å3_per_atom": 14.69, "magnetic_order": "antiferromagnetic", "kind_of_order_is_decided_in_this_method": true, "net_moment_μB_per_formula_unit": 0.0, "formation_energy_with_spin_orbit_eV_per_atom": 0.003, "band_gap_with_spin_orbit_eV": 0.0, "states_at_fermi_level_with_spin_orbit_per_eV_per_atom": 0.77, "dimensions_of_bonding": 3, "is_polar": false, "nearest_neighbours_Å": {"Ni–Au": 2.74, "Pd–Pd": 2.74}, "neighbours": {"Ni": "4 Au at 2.74 Å and 8 Pd at 2.75 Å [cuboctahedron]", "Pd": "4 Pd at 2.74 Å, 4 Ni at 2.75 Å and 4 Au at 2.75 Å [cuboctahedron]", "Au": "4 Ni at 2.74 Å and 8 Pd at 2.75 Å [cuboctahedron]"}, "shortest_distances_of_other_pairs_Å": {"Ni–Ni": 3.88, "Au–Au": 3.88}, "lowest_mixture_of_other_formulas": [{"formula": "PdAu", "space_group": "I4_1/amd", "share_of_atoms": 0.5, "formation_energy_eV_per_atom": -0.111, "structure_is_from": "our own calculations"}, {"formula": "NiPd3", "space_group": "P4/mmm", "share_of_atoms": 0.333, "formation_energy_eV_per_atom": -0.023, "structure_is_by_analogy": true}, {"formula": "Ni", "share_of_atoms": 0.167}], "energy_above_that_mixture_meV_per_atom": 76}, "structure": {"cell": {"a": 3.878, "c": 3.907}, "sites": [["Ni", "1a", 0, 0, 0], ["Pd", "2e", 0, 0.5, 0.5], ["Au", "1c", 0.5, 0.5, 0]], "relaxed_in": "r²SCAN", "before_relaxation": {"source": "a calculated one from the Alexandria database", "space_group": "P4/mmm", "cell": {"a": 3.911, "c": 3.947}, "sites": [["Ni", "1a", 0, 0, 0], ["Pd", "2e", 0, 0.5, 0.5], ["Au", "1c", 0.5, 0.5, 0]]}}, "notes_on_the_results": {"notes": ["Another structure of this formula, one built by analogy with a form of MnPd₂Au, in space group Fm-3m, lies 45 meV per atom above the crystal.", "A non-collinear magnetic order, of which none was calculated, is likely to be lower."]}, "run_times": {"relaxation_and_ground_state": ["The learned potential PET-OMat, first guess at the structure, which DFT may not use (4 atoms): 7 s on 4 vCPUs (AMD EPYC).", "r²SCAN single point, 9 runs (spin-polarised): from 10 s (4 atoms, 150 k-points) to 35 s (8 atoms, 360 k-points, light settings) on 4 vCPUs (AMD EPYC), summing to 2.3 min.", "r²SCAN relaxation (4 atoms, 600 k-points, spin-polarised, 6 steps): 49 s on 4 vCPUs (AMD EPYC).", "r²SCAN relaxation (4 atoms, 3,456 k-points, spin-polarised, 5 steps): 1.7 min on 16 vCPUs (Intel Xeon).", "r²SCAN single point, 3 runs (light settings): from 4 s (4 atoms, 686 k-points) to 22 s (8 atoms, 384 k-points, spin-polarised) on 4 vCPUs (AMD EPYC), summing to 46 s.", "r²SCAN single point, 2 runs (spin-polarised): 26 s (16 atoms, 192 k-points, light settings) and 44 s (8 atoms, 1,728 k-points) on 16 vCPUs (Intel Xeon).", "r²SCAN relaxation (8 atoms, 1,728 k-points, spin-polarised, 4 steps): 36 s on 16 vCPUs (Intel Xeon).", "r²SCAN single point with band energies (8 atoms, 1,728 k-points, bands at 330 k-points, spin-polarised): 56 s on 16 vCPUs (Intel Xeon).", "r²SCAN single point with density of states (8 atoms, 160 k-points, 1,280-point k-mesh for the density of states, spin-polarised): 14 s on 16 vCPUs (Intel Xeon).", "r²SCAN+SOC single point with density of states (8 atoms, 160 k-points, 1,280-point k-mesh for the density of states): 74 s on 16 vCPUs (Intel Xeon).", "Together these used 1.8 vCPU-hours."]}}